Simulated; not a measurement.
{"formula": "MgP8N14", "space_group": "Cmcm", "property": "orbital make-up of the electronic states", "method": {"name": "r²SCAN, with Löwdin's projections of the states", "program": "our DFT code", "known_error": "In our tests on 61 crystals, our DFT code and VASP agreed within 0.05 eV on a centre and 1 point on a share nine times in ten, but another choice of orbitals often changes a share by 10 to 60% of itself, and typically moves a centre by 0.1 eV, or by 0.3 for an early metal's d and 0.7 for a metal's p."}, "notes": ["Our DFT code projects the states on free atoms' orbitals, made orthogonal by Löwdin's method, and our own script averages over energy, so counts and shares are approximate.", "A shell's centre is the mean energy of the middle 80% of its filled states, over all its element's atoms, and its marks are the means around their 10% and 90% points. Its count includes its share of the bonds, so a formally empty shell has one too.", "Energies are from the valence-band top, and states are counted down to −12 eV. A shell may have gaps between its marks, so its centre is a mean and needn't be a level. Weight in a distant band can pull a mark far out, and the centre too.", "The shares of the highest filled and the lowest empty state are means over any states that are degenerate with them. Those within 0.3 eV can differ, since a flatter band nearby can outweigh that state.", "The remaining notes are on the crystal's structure and ground state.", "The gap in r²SCAN is typically 20 to 30% too narrow, by our tests."], "caution": "Some of these results are doubtful; see the notes after them.", "structure": {"cell": {"a": 8.415, "b": 5.039, "c": 23.232}, "sites": [["Mg", "4a", 0, 0, 0], ["P", "16h", 0.1676, 0.1616, 0.1865], ["P", "16h", 0.1716, 0.4746, 0.0803], ["N", "8f", 0, 0.0494, 0.1702], ["N", "8f", 0, 0.4027, 0.5646], ["N", "8g", 0.2158, 0.2065, 0.25], ["N", "16h", 0.1889, 0.1717, 0.0574], ["N", "16h", 0.2012, 0.4535, 0.1534]], "relaxed_in": "r²SCAN", "starting_structure": "a calculated one from the Open Quantum Materials Database"}, "values": {"filled_shells": {"P 3p": {"electrons_per_atom": 1.5, "centre_eV": -7.26, "lower_mark_eV": -10.3, "upper_mark_eV": -3.0}, "N 2p": {"electrons_per_atom": 4.3, "centre_eV": -4.01, "lower_mark_eV": -9.0, "upper_mark_eV": -1.0}}, "shares_within_0.3_eV_of_the_valence_band_top_percent": {"N 2p": 92, "P 3p": 4, "the rest": 4}, "shares_within_0.3_eV_of_the_conduction_band_bottom_percent": {"P 3p": 51, "N 2p": 9, "the rest": 41}, "shares_of_the_highest_filled_state_percent": {"N 2p": 92, "P 3p": 4, "the rest": 4}, "shares_of_the_lowest_empty_state_percent": {"P 3p": 54, "N 2p": 8, "the rest": 38}}, "ground_state": {"method": "r²SCAN", "program": "our DFT code", "energy_above_hull_meV_per_atom": 0, "magnetic_order": "none"}, "notes_on_the_results": {"notes": ["What a shell has below the lowest energy that is counted, as in the 2s bands of N, O and F, is left out, so its count can be short. That limit may run through a band here, so the marks and centres of P 3p may depend on it.", "The rest of the states lies in shells that aren't named, such as most elements' outer s, or in no orbital, as between the atoms. At the conduction-band bottom it is so large that the named shells are a poor description. Most metals' empty p shells aren't projected on, so their neighbours' counts and shares take in part of that weight."]}, "run_times": {"this_property": ["Our DFT code, r²SCAN single point with density of states (46 atoms, 108 k-points, 507-point k-mesh for the density of states): 72 s on 16 vCPUs (AMD EPYC)."]}}